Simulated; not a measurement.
{"formula": "Fr2NpS4", "space_group": "I4/mmm", "property": "magnetic ground state among collinear orders", "method": {"name": "r²SCAN+rVV10", "program": "dft", "known_error": "On compounds of Ce, Yb and the actinides in our tests, it told rightly whether a magnet has a net moment or is an antiferromagnet in 29 of 41, and gave moments to 30 of 43 that have no magnetic order."}, "notes": ["The moments are spins alone, and a site's is that within a sphere whose radius is about 0.4 of its atom's shortest bond.", "A label such as S2 counts that element's sites, in the structure's order.", "The values with spin–orbit coupling rest on a further run, with no atom moved and the spins started along c. All the others leave it out. A small change in an actinide's spin doesn't show that the coupling matters little.", "Nearly all the compounds of Fr from which the hull is built are copies of like elements' compounds, so a missing competing phase is likelier than usual.", "A partly filled 5f shell has several states in r²SCAN, and a calculation can end in one that is up to 0.1 eV per atom above the lowest, with another gap and another ranking of the magnetic orders.", "The moments on neptunium are the spins alone, without the orbital moment, which opposes the spin and is usually as large or larger. The real moments on neptunium, and their order, may be quite different, or they may vanish.", "r²SCAN puts the filled 5f levels of neptunium too high and the empty ones too low, so the real gap may be much wider than r²SCAN's.", "The ground state's two gaps alone don't show whether spin–orbit coupling has inverted the bands.", "With spin–orbit coupling a gap in r²SCAN+rVV10 is usually too narrow, unless the bands are inverted, so it needn't be nearer the real one than the gap without."], "caution": "Some of these results are doubtful; see the notes after them.", "structure": {"cell": {"a": 5.188, "c": 17.448}, "sites": [["Fr", "4e", 0, 0, 0.3487], ["Np", "2a", 0, 0, 0], ["S", "4c", 0, 0.5, 0], ["S", "4e", 0, 0, 0.1397]], "relaxed_in": "r²SCAN+rVV10", "starting_structure": "a guess, made by putting other elements into another crystal's structure, with its cell estimated from like compounds, by learned potentials and a fit to DFT's volumes"}, "values": {"magnetic_order": "antiferromagnetic", "kind_of_order_is_decided_in_this_method": true, "net_moment_μB_per_formula_unit": 0.0, "site_moments_μB": {"Np": [1.58, -1.58], "S2": [0.13, -0.13]}, "with_spin_orbit": {"sizes_of_spin_moments_μB": {"Np": 1.42}}, "without_it_on_the_same_k_points": {"sizes_of_spin_moments_μB": {"Np": 1.58}}, "list_of_orders": [{"order": "the ground state's order (spins opposed in all of the Np–Np pairs at 5.19 Å and half at 9.47 Å)", "energy_meV_per_magnetic_atom": -15.3}, {"order": "spins opposed in half of the Np–Np pairs at 5.19 Å and half at 9.47 Å", "energy_meV_per_magnetic_atom": -5.7}, {"order": "parallel spins", "energy_meV_per_magnetic_atom": 0}, {"order": "spins opposed in none of the Np–Np pairs at 5.19 Å and all at 9.47 Å", "energy_meV_per_magnetic_atom": 0.1}]}, "ground_state": {"method": "r²SCAN+rVV10", "program": "dft", "energy_above_hull_meV_per_atom": 67}, "notes_on_the_results": {"notes": ["By their coarse meshes of k-points, the list's energies can be several meV off.", "Spins are opposed in all of the Np–Np pairs at 5.19 Å and in none at 7.34 Å. The spins form alternating (110) layers, 3.7 Å apart. The pairs that S bridges at over 140° are Np–S–Np at 5.19 Å (180°), all opposed.", "This is the lowest state found from seven collinear starts. The list's distances and energies, per Np, are from rougher runs with fewer k-points, on the structure relaxed from parallel spins. With the two compared states relaxed and with the full k-points, this state lies 16.0 meV per Np below parallel spins. The list leaves out the state without moments, which lies at +828. In the list, the states at 0 and +0.1 are metals.", "The starting structure's symmetry leaves electrons in a partly filled degenerate level, which this order's lower symmetry splits. Parallel spins weren't found with the same distortion, so the small difference between the two may hold more than a coupling of the spins.", "Spin–orbit coupling, which the search of orders leaves out, splits an f shell's levels by itself, so the real crystal may gain nothing by distorting."]}}